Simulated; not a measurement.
{"formula": "InSnO2F", "space_group": "P4mm", "property": "spontaneous polarisation and its reversal", "method": {"name": "r²SCAN+rVV10, by the Berry phase along a path from a relaxed non-polar structure, at 0 K", "program": "The DFT code, with our own scripts for that structure, the path, the branch and the barrier", "known_error": "No measurement tests this route's polarisation, but those of 22 ferroelectric phases were typically 28% from the measured ones in our tests."}, "notes": ["The polarisation by this route is the change from the reference, a non-polar structure halfway to the reversed crystal, on the one branch that the Berry phase follows over 6 points of a path from there to the crystal, which are interpolated and not relaxed. It is the charge that this route carries, and one that moves other atoms, or turns whole molecules, can give another size or the opposite sign.", "The reference was relaxed with its symmetry held, and is given with its own axes, origin and order of sites.", "The shifts of the crystal's sites run from the reference to the crystal, and are measured from the mean of the F atoms.", "The reference is the top of the path. Another route could be easier.", "The ideal field comes from the path's steepest slope of the energy against the polarisation, with the whole crystal turning over at once. Real crystals switch at far lower fields, by moving the walls between domains, if they don't break down first.", "The search went on to far references, which take a large shear, or a shift of over 1.2 Å for some atom or 0.56 Å as a root mean square.", "Of two far references that were found, DFT was given only the one that a learned potential, PET-OMat, chose after relaxing each itself. No value here is the potential's.", "References were sought only in the crystal's primitive cell. An antipolar order that needs a larger cell wasn't tried, and could lie far lower, even below the crystal.", "Where a cation has a lone pair, as Pb, Bi and Sn can, r²SCAN can greatly overstate the polar distortion, as it did in PbTiO₃ and Sn₂P₂S₆.", "The values leave out spin–orbit coupling.", "The remaining notes are on the crystal's structure and ground state.", "The gap of an oxide of Zn, Cd, In or tetravalent Sn in r²SCAN+rVV10 is often half the real one."], "caution": "Some of these results are doubtful; see the notes after them.", "structure": {"cell": {"a": 3.966, "c": 4.829}, "sites": [["In", "1a", 0, 0, 0], ["Sn", "1b", 0.5, 0.5, 0.3931], ["O", "2c", 0.5, 0, 0.1491], ["F", "1a", 0, 0, 0.5771]], "relaxed_in": "r²SCAN+rVV10", "starting_structure": "a calculated one from the Open Quantum Materials Database"}, "values": {"spontaneous_polarisation_μC_per_cm2": null, "switching_barrier_upper_bound_meV_per_atom": 340, "polar_well_depth_upper_bound_meV_per_atom": null, "ideal_switching_field_upper_bound_MV_per_cm": 56.3, "polarisation_by_this_route_μC_per_cm2": 118, "its_components_along_the_axes_μC_per_cm2": {"c": -118}, "quanta_between_branches_μC_per_cm2": {"c": 102}, "shifts_along_the_polarisation_Å": {"In": 0.37, "Sn": 0.89, "O": -0.35, "F": 0.0}, "reference_band_gap_eV": 1.46, "reference_energy_above_the_crystal_meV_per_atom": 340, "reference_structure": {"space_group": "P4/mmm", "cell": {"a": 4.176, "c": 4.145}, "sites": [["In", "1a", 0, 0, 0], ["Sn", "1d", 0.5, 0.5, 0.5], ["O", "2f", 0, 0.5, 0], ["F", "1b", 0, 0, 0.5]]}}, "ground_state": {"method": "r²SCAN+rVV10", "program": "dft", "energy_above_hull_meV_per_atom": 100, "magnetic_order": "none"}, "notes_on_the_results": {"notes": ["The polarisation is given as this route's and not as the crystal's, since a path with a barrier of over 300 meV per atom doesn't show that a field could reverse the crystal.", "The path has a gap at every point that was calculated.", "The reference lies so high that it says little of how firmly the crystal is polar, and no depth is given for the polar well.", "A far one, in space group P4/mmm, lies 378 meV per atom above the crystal. It gives no polarisation, since it has no gap, or one under 0.15 eV, in r²SCAN+rVV10 (whose gaps are usually too narrow)."]}, "run_times": {"this_property": ["r²SCAN+rVV10 relaxation, 5 runs (5 atoms): from 9 s (128 k-points, 4 steps) to 15 s (500 k-points, 4 steps) on 4 vCPUs (Intel Xeon), summing to 64 s.", "r²SCAN+rVV10 single point with band energies, 2 runs (5 atoms, 128 k-points): 6 s (bands at 18 k-points) and 10 s (bands at 100 k-points) on 4 vCPUs (Intel Xeon).", "r²SCAN+rVV10 single point with Berry-phase polarisation, 6 runs (5 atoms, 648 k-points): 10 to 12 s each on 4 vCPUs (Intel Xeon), summing to 70 s.", "The learned potential PET-OMat, screening of polarisation-switching paths (5 atoms, 2 paths): 15 s on 4 vCPUs (AMD EPYC).", "r²SCAN+rVV10 single point (5 atoms, 1,024 k-points): 11 s on 4 vCPUs (Intel Xeon).", "Together these used 12 vCPU-minutes."]}}